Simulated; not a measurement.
{"formula": "Sc6Rh2Al", "space_group": "Immm", "property": "Bader charges", "method": {"name": "r²SCAN, with Bader's analysis of the density", "program": "our DFT code", "known_error": "In our tests on over 100 crystals, our DFT code's and VASP's mean charges of an element differed by 0.01 e in the median, and by about 0.3 e at most, in perchlorates, where our DFT code's match a calculation with all the electrons."}, "notes": ["Sites are numbered by element in the order of the structure's list, and are given only where an element's atoms differ by 0.05 e or more.", "A Bader charge is not an oxidation state: in a salt it's usually smaller, and in an alloy it also counts how the atoms share the space.", "Our own script averages the atoms' charges, and gives any maximum of the density on a bond between two like atoms of a non-metal or metalloid to those atoms.", "Electrons between the atoms, as in an electride, count as an atom's unless the density has a maximum there."], "values": {"mean_charges_e": {"Sc": 1.21, "Rh": -2.53, "Al": -2.18}, "charges_of_unlike_sites_e": {"Sc1": 1.22, "Sc2": 1.06, "Sc3": 1.34, "Al1": -1.66, "Al2": -2.69}, "mean_basin_volumes_Å3": {"Sc": 14.8, "Rh": 30.6, "Al": 36.1}}, "structure": {"cell": {"a": 8.812, "b": 8.776, "c": 9.623}, "sites": [["Sc", "8l", 0, 0.2004, 0.1719], ["Sc", "8m", 0.3008, 0, 0.2394], ["Sc", "8n", 0.3175, 0.2848, 0], ["Rh", "4e", 0.1694, 0, 0], ["Rh", "4i", 0, 0, 0.3624], ["Al", "2b", 0, 0.5, 0.5], ["Al", "2d", 0.5, 0, 0.5]], "relaxed_in": "r²SCAN", "starting_structure": "a calculated one from the Alexandria database"}, "ground_state": {"method": "r²SCAN", "program": "our DFT code", "energy_above_hull_meV_per_atom": 18, "magnetic_order": "none"}, "run_times": {"this_property": ["Our DFT code, r²SCAN single point with Bader charges (18 atoms, 256 k-points): 25 s on 16 vCPUs (AMD EPYC)."]}}